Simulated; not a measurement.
{"formula": "Li2Cr2O7·2H2O", "space_group": "Cc", "property": "Bader charges", "method": {"name": "r²SCAN, with Bader's analysis of the density", "program": "our DFT code", "known_error": "In our tests on over 100 crystals, our DFT code's and VASP's mean charges of an element differed by 0.01 e in the median, and by about 0.3 e at most, in perchlorates, where our DFT code's match a calculation with all the electrons."}, "notes": ["Sites are numbered by element in the order of the structure's list, and are given only where an element's atoms differ by 0.05 e or more.", "A Bader charge is not an oxidation state: in a salt it's usually smaller, and in an alloy it also counts how the atoms share the space.", "Our own script averages the atoms' charges, and gives any maximum of the density on a bond between two like atoms of a non-metal or metalloid to those atoms.", "The remaining notes are on the crystal's structure and ground state.", "In a chromate or an alkali metal's vanadate, the gap in r²SCAN can be too wide, as four were by 15 to 23% in our tests."], "values": {"mean_charges_e": {"Li": 0.91, "Cr": 2.19, "O": -0.97, "H": 0.63}, "charges_of_unlike_sites_e": {"O1": -0.85, "O2": -1.28, "O3": -0.84, "O4": -0.91, "O5": -1.01, "O6": -0.86, "O7": -1.28, "O8": -0.92, "O9": -0.79}, "mean_basin_volumes_Å3": {"Li": 3.4, "Cr": 7.3, "O": 18.7, "H": 1.9}}, "structure": {"cell": {"a": 12.227, "b": 7.41, "c": 9.177, "beta": 100.2}, "sites": [["Li", "4a", 0, 0.0692, 0], ["Li", "4a", 0.2452, 0.4198, 0.2937], ["Cr", "4a", 0.1752, 0.1489, 0.7724], ["Cr", "4a", 0.3702, 0.186, 0.0387], ["O", "4a", 0.075, 0.193, 0.858], ["O", "4a", 0.1044, 0.3679, 0.3304], ["O", "4a", 0.1362, 0.0073, 0.6421], ["O", "4a", 0.2231, 0.332, 0.7093], ["O", "4a", 0.2859, 0.0546, 0.9002], ["O", "4a", 0.2959, 0.3084, 0.1269], ["O", "4a", 0.3472, 0.3191, 0.4765], ["O", "4a", 0.4504, 0.3164, 0.9617], ["O", "4a", 0.4404, 0.0419, 0.1448], ["H", "4a", 0.0462, 0.4384, 0.27], ["H", "4a", 0.0658, 0.2946, 0.3925], ["H", "4a", 0.3053, 0.3336, 0.5574], ["H", "4a", 0.3419, 0.1907, 0.4542]], "relaxed_in": "r²SCAN", "starting_structure": "a calculated one from the Materials Cloud three-dimensional crystals database, as copied in the data set Massive Atomic Diversity"}, "ground_state": {"method": "r²SCAN", "program": "our DFT code", "energy_above_hull_meV_per_atom": 23, "magnetic_order": "none"}, "notes_on_the_results": {"notes": ["The basins leave out 4% of the cell, where the density is under 0.001 electrons per bohr³.", "The remaining notes are on the crystal's structure and ground state.", "The crystal lies 23 meV per atom above another structure of this formula, one from the Materials Project in space group C2/c."]}, "run_times": {"this_property": ["Our DFT code, r²SCAN single point with Bader charges (34 atoms, 100 k-points): 27 s on 16 vCPUs (AMD EPYC)."]}}